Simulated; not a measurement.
{"formula": "Y4SbTe3", "space_group": "Pm-3m", "property": "Mössbauer parameters", "of": {"nucleus": "121Sb"}, "method": {"name": "r²SCAN+rVV10", "program": "dft", "known_error": "In our tests its isomer shifts missed 16 measured ones by 0.5 mm/s on average, and its quadrupole couplings missed 83 measured ones of various elements, three of them Sb's, by 10% in the median."}, "notes": ["The parameters are for atoms at rest. Velocities are for the γ ray of 37.13 keV.", "The isomer shift is against InSb, from the density at the nucleus by a straight line that is fitted to the measured shifts of 16 sites. In our tests that line put InSb itself at +0.47 mm/s, and not at zero. How well it ranks similar crystals hasn't been tested.", "The values leave out spin–orbit coupling."], "structure": {"cell": {"a": 6.146}, "sites": [["Y", "1a", 0, 0, 0], ["Y", "3c", 0, 0.5, 0.5], ["Sb", "1b", 0.5, 0.5, 0.5], ["Te", "3d", 0.5, 0, 0]], "relaxed_in": "r²SCAN+rVV10", "starting_structure": "a calculated one from the Alexandria database"}, "values": {"sites": {"Sb": {"isomer_shift_mm_per_s": 1.75, "quadrupole_coupling_mm_per_s": 0}}}, "ground_state": {"method": "r²SCAN+rVV10", "program": "dft", "energy_above_hull_meV_per_atom": 14, "magnetic_order": "none"}, "notes_on_the_results": {"notes": ["By Löwdin's projections, Sb's valence shell holds 1.52 s and 4.05 p electrons. These counts move charge from anions to cations, so they compare only between sites with like neighbours, and to about 0.03 electron. In a few test crystals an s electron was worth about −19 mm/s of shift, and a p electron +1."]}, "run_times": {"this_property": ["r²SCAN+rVV10 single point with electric field gradients (8 atoms, 2,048 k-points): 9 s on 16 vCPUs (AMD EPYC).", "r²SCAN+rVV10 single point with electric field gradients (8 atoms, 864 k-points): 18 s on 4 vCPUs (AMD EPYC).", "r²SCAN+rVV10 single point (8 atoms, 500 k-points): 18 s on 4 vCPUs (AMD EPYC).", "Together these used 4.8 vCPU-minutes."]}}